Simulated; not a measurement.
{"formula": "TlTmS2", "space_group": "R-3m", "property": "electric field gradients and quadrupole couplings", "method": {"name": "r²SCAN+rVV10", "program": "our DFT code", "known_error": "In our tests on 74 crystals, 83 quadrupole couplings of various elements lay typically 10% from the measured ones, and within 25% four times in five, though small ones can be far off."}, "notes": ["The gradients are for atoms at rest. Vzz is the tensor's principal value of largest size. A coupling is the size of eQVzz/h, for the isotope's tabulated quadrupole moment Q (Stone, IAEA, INDC(NDS)-0833, 2021).", "Spin–orbit coupling is left out, which can move the gradients at and beside Tl. In our tests it moved some heavy elements' by next to nothing, and Bi's in Bi₂Se₃ by over half.", "We haven't compared a gradient at Tl with measurement, so the known error doesn't cover it.", "Any hyperfine field from the 4f moments of Tm is left out.", "The remaining notes are on the crystal's structure and ground state.", "Tm is calculated as trivalent, with its 4f electrons held in the core, so their moment and levels are left out. Its PAW file is pslibrary's, regenerated with an added f projector that was set by agreement with VASP.", "The gap in r²SCAN+rVV10 is typically 20 to 30% too narrow, by our tests.", "With spin–orbit coupling a gap in r²SCAN+rVV10 is usually too narrow, so it needn't be nearer the real one than the gap without.", "The ground state's values with spin–orbit coupling are our DFT code's without it, plus the changes that VASP finds in r²SCAN, since our DFT code can't add it with our PAW files that hold 4f electrons in the core."], "caution": "The crystal's structure or ground state is in some doubt; see the notes after the results.", "values": {"sites": {"Tl": {"Vzz_1e21_V_per_m2": -8.27, "asymmetry": 0.0}, "Tm": {"Vzz_1e21_V_per_m2": null}, "S": {"Vzz_1e21_V_per_m2": 1.16, "asymmetry": 0.0, "Vzz_axis": "along c", "isotope": "33S", "quadrupole_coupling_size_MHz": 1.95, "highest_NQR_line_MHz": 0.974}}}, "structure": {"cell": {"a": 3.925, "c": 22.396}, "sites": [["Tl", "3a", 0, 0, 0], ["Tm", "3b", 0, 0, 0.5], ["S", "6c", 0, 0, 0.2323]], "relaxed_in": "r²SCAN+rVV10", "starting_structure": "a calculated one from the Materials Project"}, "ground_state": {"method": "r²SCAN+rVV10", "program": "our DFT code", "energy_above_hull_meV_per_atom": 0, "magnetic_order_without_4f_moments": "none"}, "notes_on_the_results": {"notes": ["In 10²¹ V/m², Vzz comes out as +3.32 (asymmetry 0.00) at Tm. That isn't given as a value, since the 4f electrons are frozen as a round shell, which leaves out their own gradient.", "By Löwdin's projections, S's p orbital along the axis of Vzz holds 1.56 electrons, and the two across it 1.60 each on average. These counts move charge from anions to cations, so they compare only between sites with like neighbours, and to about 0.03 electron. In our tests an imbalance of under 0.2 electron followed the gradient poorly.", "The remaining notes are on the crystal's structure and ground state.", "The ground state's band edges weren't searched for again with spin–orbit coupling, so its gap with that may be too wide."]}, "run_times": {"this_property": ["Our DFT code, r²SCAN+rVV10 single point with electric field gradients (4 atoms, 400 k-points): 7 s on 4 vCPUs (AMD EPYC).", "Our DFT code, r²SCAN+rVV10 single point (4 atoms, 400 k-points): 7 s on 4 vCPUs (AMD EPYC).", "Together these used 56 vCPU-seconds."]}}